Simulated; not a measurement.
{"film": "amorphous HfSiO₄", "guest": "Ag", "method": "Plane-wave PAW DFT in our DFT code, at Γ, in fixed periodic cells with one added atom of the guest. Many starts were proposed by a learned potential, and r²SCAN found every structure here, with a cutoff of 330 eV, coarse grids and a held total spin. Energies are single points at those structures, with a free spin and the program's search for lower electronic states, in r²SCAN, r²SCAN+rVV10 and PBEsol at 570 eV, and in HSE06 and DD-PBE0 at 510 eV. (The cutoffs are smooth, and the program's warnings quote their upper ends, 10% higher.) Another method may prefer another site, spin or path than r²SCAN's. DD-PBE0 is PBE0 with 1/ε∞ of exact exchange, here 0.33. A full shell with a wide gap was tested for a magnetic state only in r²SCAN. There is no spin–orbit coupling, and no thermal or zero-point term. A cell's highest filled and lowest empty Kohn–Sham levels are given where they lie at the guest, shifted for its images, which can put them outside the gap.", "cells": "The film is modelled by 6 periodic cells, with no surface, which were chosen from 8 for a low energy, a wide gap and few dangling bonds. First the learned potential PET-MAD-S 1.6 quenched them from the melt at a median rate of about 70 K/ps, with springs to keep hot anions from pairing. r²SCAN, in an earlier build of our DFT code, then aged each by keeping whichever of over 100 local disturbances lowered it, and r²SCAN+rVV10 relaxed it to zero stress. This record uses 3 of them.", "check_against_measurements": "We found no measured energy of solution or charge level to check these against. Ten ions' bonds in silica, two silicate glasses and As₂Se₃ were a mean of 3.7% from those in X-ray absorption, and mostly too long, which missed our mark of 3%. The measured ions have compensating charges nearby, which these lack, and six are in a glass of another composition.", "known_errors": "Cells scatter by a median 0.14 eV, and in 10 trials another seed's first search moved the stablest energy by a mean of 0.15 eV (each about 6% of a typical one), and at worst by 0.65 eV. In cells four times as large, 9 energies at charge +1 moved by a mean of 0.02 eV (about 1%), 16 at +2 by 0.10 eV (2%), and 10 at higher charges by 0.25 eV (5%), and at worst by 0.53 eV. About a tenth of charged sites have a potential that is centred away from the guest, and can be further off. VASP's r²SCAN, at the same structures, differed from 21 energies of solution by a mean of 0.04 eV (1.5%). A search twice as hard found a site over 0.1 eV lower for 16 of 81 charges, and ended that much higher for 3. Real films have rarer and deeper sites, and other defects, than a few small cells do, and their density may differ.", "film_alone": {"atoms_in_a_cell": {"Hf": 18, "O": 72, "Si": 18}, "density_g_per_cm3": 5.52, "r²SCAN_permittivity_at_Γ_as_a_median_of_three_cells": {"static": 8.7, "optical": 3.03}, "gap_at_Γ_eV": {"r²SCAN": 4.81, "r²SCAN+rVV10": 4.77, "PBEsol": 4.25, "HSE06": 5.96, "DD-PBE0": 7.52}}, "definitions": "An energy of solution is that of moving one atom from its own crystal (fcc Ag, relaxed in each semilocal method on a dense mesh), or from the vacuum, to the lowest site found in a cell. Any electrons go to or from the middle of that method's gap. A real contact sets another Fermi level, and each eV higher adds the charge × 1 eV, so a negative energy needn't mean that the metal dissolves. A charge is the whole cell's, and needn't be the guest's oxidation state. Its images are corrected by Kumagai and Oba's scheme. Charges from −1 to +2 were tried. A learned potential relaxed over 100 starts in a cell, in its voids and its bonds, and at each charge r²SCAN relaxed the lowest few and some others. In cell 1 r²SCAN also started from low sites found there for Zr, Ba and La. In cell 2 r²SCAN also started from low sites found there for Sn, Sr and In. In cell 3 r²SCAN also started from low sites found there for Mo, Sn and Sr. The guest replaces no atom, so a slow reaction with the film could end lower. A charge has values only if r²SCAN leaves no loose electron, hole or spin in the film in at least half of the cells, though the film's own bonds may take up or give a pair of electrons. A level under 0 or over the gap lies in a band. Two of the film's atoms count as bonded up to 0.33 Å over their covalent radii's sum, unless both are Si, Ge, B or P and they share two or more N, O or C neighbours. A bond is listed as broken or made only if their distance also changes by over 0.5 Å, and a metal's contacts with metals, Si or Ge aren't listed.", "stablest_charge_at_mid-gap": {"r²SCAN": "+1", "r²SCAN+rVV10": "+1", "PBEsol": "+1", "HSE06": "+1", "DD-PBE0": "+1"}, "its_mean_energy_of_solution_eV": {"from_its_crystal": {"r²SCAN": 0.65, "r²SCAN+rVV10": 0.56, "PBEsol": 1.07}, "from_the_free_atom": {"r²SCAN": -2.22, "r²SCAN+rVV10": -2.61, "PBEsol": -2.01, "HSE06": -1.91, "DD-PBE0": -2.1}}, "references'_moments_μB": {"the_free_atom": 1.0}, "mean_charge_levels_over_the_valence_edge_eV": {"r²SCAN": {"+2/+1": 0.09, "+1/−1": 3.52}, "r²SCAN+rVV10": {"+2/+1": 0.1, "+1/−1": 3.5}, "PBEsol": {"+2/+1": 0.01, "+1/−1": 3.06}, "HSE06": {"+2/+1": 0.63, "+1/−1": 4.38}, "DD-PBE0": {"+2/+1": 1.41, "+1/−1": 5.35}}, "methods_agree_on": {"the_stablest_charge": true, "the_sign_from_its_crystal": true, "the_sign_from_the_free_atom": true}, "by_charge": {"−1": {"mean_from_its_crystal_eV": {"r²SCAN": 2.88, "r²SCAN+rVV10": 2.79, "PBEsol": 2.94}, "mean_from_the_free_atom_eV": {"r²SCAN+rVV10": -0.38, "PBEsol": -0.15, "HSE06": 0.9, "DD-PBE0": 1.09}, "r²SCAN_lowest_sites": {"cell 1": {"from_its_crystal_eV": 2.59, "charge_correction_in_that_eV": 0.13, "film's_bonds_changed": {"broken": {"Si–O": 1}}, "neighbours_Å": "O 2.31, Si 2.33", "guest's_Bader_charge_e": 0.09, "cell's_moment_μB": 0, "highest_filled_level": {"over_the_film's_valence_edge_eV": 2.83, "share_on_the_guest": 0.45}, "atoms_within_3.6_Å_of_the_guest_xyz": "O 0.35 -0.54 -2.21; Si -0.70 1.70 1.44; O -1.54 -1.05 2.30; O -1.58 1.31 -2.19; O 2.29 -1.66 -1.15; O -0.91 2.97 0.41; Si -0.93 0.08 -3.00; O 0.60 2.08 2.40; O -2.31 -2.41 0.12; Si 1.62 -1.49 -2.63; O 2.99 0.21 1.89; O 3.13 1.65 -0.33"}, "cell 2": {"charge_correction_in_that_eV": 0.17, "film's_bonds_changed": {"broken": {"Hf–O": 1}}, "neighbours_Å": "O 2.61, Hf 2.90, Hf 3.05", "guest's_Bader_charge_e": -0.34, "cell's_moment_μB": 0, "highest_filled_level": {"over_the_film's_valence_edge_eV": 2.74, "share_on_the_guest": 0.42}, "atoms_within_3.6_Å_of_the_guest_xyz": "O -0.21 2.50 0.72; Hf 0.02 -1.87 -2.22; Hf -0.45 2.71 -1.27; Hf -2.82 -0.17 -1.14; O -1.82 -1.73 -1.79; O 1.19 -2.79 -0.62; O 0.94 -0.09 -2.95; O -0.39 0.06 3.09; O -2.34 1.86 -0.92; O 2.21 -0.09 2.43; O 1.33 2.41 -2.07; O 3.31 -1.02 -0.40; O -3.39 -1.05 0.54; O -1.06 -2.41 2.45"}, "cell 3": {"from_its_crystal_eV": 2.78, "charge_correction_in_that_eV": 0.16, "film's_bonds_changed": {"broken": {"Hf–O": 1}}, "neighbours_Å": "Hf 2.89, Hf 2.97, Hf 3.47", "guest's_Bader_charge_e": -0.3, "cell's_moment_μB": 0, "highest_filled_level": {"over_the_film's_valence_edge_eV": 3.06, "share_on_the_guest": 0.44}, "atoms_within_3.6_Å_of_the_guest_xyz": "O -0.34 1.27 2.44; Hf -2.39 -1.62 -0.17; Hf 1.19 1.47 -2.30; O 2.28 1.56 1.14; O 0.85 -2.02 2.03; O 0.31 2.84 -1.13; O 2.44 -0.06 -1.88; O -1.76 -1.46 2.07; O -1.98 2.38 0.06; O -1.40 -2.21 -1.90; O -3.08 -0.26 -1.33; Si -0.63 -2.62 2.18; Hf -1.89 -0.33 -2.89; O -0.61 1.28 -3.23"}}}, "0": {"mean_from_its_crystal_eV": {"r²SCAN": 2.07, "r²SCAN+rVV10": 1.98, "PBEsol": 2.35}, "mean_from_the_free_atom_eV": {"r²SCAN": -0.8, "r²SCAN+rVV10": -1.19, "PBEsol": -0.74, "HSE06": -0.19, "DD-PBE0": -0.2}, "r²SCAN_lowest_sites": {"cell 1": {"from_its_crystal_eV": 2.22, "film's_bonds_changed": {"broken": {"Si–O": 1}}, "neighbours_Å": "O 2.43, Si 2.53, O 2.69", "guest's_Bader_charge_e": 0.49, "cell's_moment_μB": 1.0, "guest's_Hirshfeld_moment_μB": 0.35, "highest_filled_level": {"over_the_film's_valence_edge_eV": 1.65, "share_on_the_guest": 0.38}, "lowest_empty_level": {"over_the_film's_valence_edge_eV": 3.0, "share_on_the_guest": 0.4}, "atoms_within_3.6_Å_of_the_guest_xyz": "O -0.16 -0.44 -2.39; Si -1.21 1.82 1.28; O 1.69 -1.64 -1.31; O 2.42 0.20 1.59; O 0.16 2.03 2.13; O -2.02 -1.00 1.98; O 2.61 1.61 -0.59; O -1.39 2.90 0.10; O 0.50 -0.73 3.14; Si 1.07 -1.45 -2.82; O 1.95 -2.61 1.17; O -2.14 1.30 -2.42; Si -1.45 0.09 -3.22"}, "cell 2": {"from_its_crystal_eV": 2.25, "film's_bonds_changed": "none", "neighbours_Å": "O 2.48, O 2.64, Hf 3.16", "guest's_Bader_charge_e": 0.22, "cell's_moment_μB": 1.0, "guest's_Hirshfeld_moment_μB": 0.38, "highest_filled_level": {"over_the_film's_valence_edge_eV": 2.97, "share_on_the_guest": 0.41}, "lowest_empty_level": {"over_the_film's_valence_edge_eV": 3.86, "share_on_the_guest": 0.38}, "atoms_within_3.6_Å_of_the_guest_xyz": "O -0.81 2.29 0.49; O 1.43 -0.18 2.21; O 2.58 -1.09 -0.51; O 0.44 -2.88 -0.73; O 0.13 -0.08 -3.10; O -2.28 -1.23 -1.74; O -1.14 -0.04 2.92; Hf -0.66 -1.92 -2.42; Si 0.37 0.52 3.19; Hf -1.17 2.69 -1.49; Si 1.94 -2.40 -1.19; O 0.60 2.42 -2.30; Si 0.15 3.01 1.57; Si 1.25 1.16 -3.02; O -2.98 1.71 -0.99; O 0.34 2.10 2.90"}, "cell 3": {"from_its_crystal_eV": 1.76, "film's_bonds_changed": "none", "neighbours_Å": "O 2.51, O 2.70, Hf 3.00", "guest's_Bader_charge_e": 0.23, "cell's_moment_μB": 1.0, "guest's_Hirshfeld_moment_μB": 0.41, "highest_filled_level": {"over_the_film's_valence_edge_eV": 2.83, "share_on_the_guest": 0.45}, "lowest_empty_level": {"over_the_film's_valence_edge_eV": 3.88, "share_on_the_guest": 0.41}, "atoms_within_3.6_Å_of_the_guest_xyz": "O -0.51 1.33 2.06; O 0.67 -2.00 1.67; O 2.06 1.62 0.80; O 2.01 -0.03 -2.18; O -1.93 -1.46 1.75; Hf -2.49 -1.59 -0.50; O 0.11 2.68 -1.50; O -2.17 2.29 -0.34; Si -0.80 -2.63 1.85; O -1.43 -2.04 -2.23; O 3.38 -0.55 0.01; Hf 1.04 1.58 -2.87; Hf 1.06 2.45 2.27; O -3.13 -0.19 -1.64; Si 3.06 -1.09 -1.49"}}}, "+1": {"mean_from_its_crystal_eV": {"r²SCAN": 0.65, "r²SCAN+rVV10": 0.56, "PBEsol": 1.07}, "mean_from_the_free_atom_eV": {"r²SCAN": -2.22, "r²SCAN+rVV10": -2.61, "PBEsol": -2.01, "HSE06": -1.91, "DD-PBE0": -2.1}, "r²SCAN_lowest_sites": {"cell 1": {"from_its_crystal_eV": 0.58, "charge_correction_in_that_eV": 0.21, "film's_bonds_changed": {"broken": {"Hf–O": 2, "Si–O": 1}, "made": {"Hf–O": 3}}, "neighbours_Å": "O 2.36, O 2.38, O 2.52, O 2.53, O 2.66", "guest's_Bader_charge_e": 0.75, "cell's_moment_μB": 0, "highest_filled_level": {"over_the_film's_valence_edge_eV": 0.29, "share_on_the_guest": 0.71}, "atoms_within_3.6_Å_of_the_guest_xyz": "O 0.54 1.01 2.06; O 2.14 -0.90 -0.55; O 0.19 0.04 -2.51; O -2.39 -0.80 0.26; O 0.45 -2.26 1.32; O -2.11 0.93 -1.67; O 1.26 2.56 -0.98; Si -1.08 1.01 -2.91; Si -0.46 2.33 2.27; Si -3.18 -0.02 -0.95; O -1.99 2.12 1.81; Hf 2.40 -2.33 0.84; Si 1.84 0.50 2.93; Si 0.27 -1.43 -3.25; Si 3.37 -0.10 -1.26"}, "cell 2": {"from_its_crystal_eV": 0.79, "charge_correction_in_that_eV": 0.13, "film's_bonds_changed": {"broken": {"Hf–O": 1}}, "neighbours_Å": "O 2.53, O 2.54, O 2.63, O 2.65, O 2.67", "guest's_Bader_charge_e": 0.75, "cell's_moment_μB": 0, "highest_filled_level": {"over_the_film's_valence_edge_eV": -0.0, "share_on_the_guest": 0.52}, "atoms_within_3.6_Å_of_the_guest_xyz": "O -1.98 1.14 -1.08; O 1.08 -2.15 -0.82; O -1.63 -1.71 -1.16; O 2.29 1.07 0.80; O -0.57 -2.08 1.57; O 0.88 2.49 -0.68; O -1.62 0.99 2.04; Hf -0.55 -3.12 -0.06; O 1.46 -0.42 2.80; Si 1.94 1.02 2.39; Si 2.44 2.17 -0.39; Hf -3.07 -0.55 -1.52; O 0.75 2.12 2.78"}, "cell 3": {"from_its_crystal_eV": 0.6, "charge_correction_in_that_eV": 0.17, "film's_bonds_changed": "none", "neighbours_Å": "O 2.21, O 2.22, O 2.28", "guest's_Bader_charge_e": 0.7, "cell's_moment_μB": 0, "highest_filled_level": {"over_the_film's_valence_edge_eV": 0.25, "share_on_the_guest": 0.66}, "atoms_within_3.6_Å_of_the_guest_xyz": "O 0.99 -0.12 -1.97; O 0.34 1.18 1.85; O -1.22 -1.63 1.03; Si 2.57 -0.28 -1.58; O 2.95 0.70 -0.35; Hf -0.09 0.99 -3.26; Si -2.44 -1.30 2.06; Si 1.27 0.82 3.14; O 2.88 -1.81 -1.16"}}}, "+2": {"mean_from_its_crystal_eV": {"r²SCAN": 2.97, "r²SCAN+rVV10": 2.85, "PBEsol": 3.19}, "mean_from_the_free_atom_eV": {"r²SCAN": 0.1, "r²SCAN+rVV10": -0.33, "PBEsol": 0.1, "HSE06": 0.44, "DD-PBE0": 0.25}, "r²SCAN_lowest_sites": {"cell 1": {"from_its_crystal_eV": 2.82, "charge_correction_in_that_eV": 0.65, "film's_bonds_changed": {"broken": {"Hf–O": 1, "Si–O": 1}, "made": {"Hf–O": 1}}, "neighbours_Å": "O 2.12, O 2.16, O 2.26, O 2.28", "guest's_Bader_charge_e": 1.12, "cell's_moment_μB": 1.0, "guest's_Hirshfeld_moment_μB": 0.49, "lowest_empty_level": {"over_the_film's_valence_edge_eV": -0.1, "share_on_the_guest": 0.5}}, "cell 2": {"from_its_crystal_eV": 3.23, "charge_correction_in_that_eV": 0.63, "film's_bonds_changed": {"broken": {"Hf–O": 1}}, "neighbours_Å": "O 2.16, O 2.23, O 2.25, O 2.60", "guest's_Bader_charge_e": 1.04, "cell's_moment_μB": 1.0, "guest's_Hirshfeld_moment_μB": 0.4, "lowest_empty_level": {"over_the_film's_valence_edge_eV": -0.03, "share_on_the_guest": 0.41}, "atoms_within_3.6_Å_of_the_guest_xyz": "O -1.54 -1.47 -0.39; O 1.09 -1.93 -0.21; O -1.85 1.21 -0.41; O 0.97 2.42 -0.11; O 2.34 1.07 1.46; O -0.51 -2.10 2.25; O 0.81 -1.33 -2.79; Si 1.05 -2.49 -1.74; Hf -0.48 -3.13 0.63; Hf -3.11 -0.40 -0.88; O -1.56 1.04 2.68; Si 2.53 2.16 0.28; O -0.01 2.50 -2.46"}, "cell 3": {"from_its_crystal_eV": 2.87, "charge_correction_in_that_eV": 0.7, "film's_bonds_changed": "none", "neighbours_Å": "O 2.17, O 2.17, O 2.24, O 2.55, O 2.55", "guest's_Bader_charge_e": 1.04, "cell's_moment_μB": 1.0, "guest's_Hirshfeld_moment_μB": 0.44, "lowest_empty_level": {"over_the_film's_valence_edge_eV": 0.23, "share_on_the_guest": 0.44}}}}}, "doubts": ["Some of these results are doubtful; see the notes after them."], "notes_on_the_results": {"doubts": ["At charge 0 in cell 1, the charge may only just stay at the guest, as it didn't in the search's first look, which can have been at another site."]}, "run_times": ["the guest's starting places, by geometry alone, 3 runs: 10 to 11 s each on 4 vCPUs (Intel Xeon).", "relaxations with a learned potential, and not DFT, 24 runs (109 atoms): 6 to 20 s each on one shared H100.", "relaxations at each charge, in r²SCAN at the searches' cutoff, in our DFT code, 3 runs (109 atoms): 95 to 112 s each on one H100.", "relaxations at each charge, in r²SCAN at the searches' cutoff, in our DFT code, 13 runs (109 atoms): 217 to 1,483 s each on 4 vCPUs (AMD EPYC 9755).", "single points in r²SCAN, then r²SCAN+rVV10, then PBEsol, with the search for lower states, in our DFT code, 15 runs (108 to 109 atoms): 138 to 324 s each on 8 vCPUs (AMD EPYC, AMD EPYC 9755).", "single points in HSE06, then DD-PBE0, with the search for lower states, in our DFT code, 3 runs (108 atoms): 18 to 23 s each on one H200.", "relaxations of the film with the guest taken out, in r²SCAN at the searches' cutoff, in our DFT code, 3 runs (108 atoms): 287 to 524 s each on 4 vCPUs (AMD EPYC 9755).", "single points in r²SCAN, with the search for lower states, in our DFT code (108 atoms): 95 s on 8 vCPUs (AMD EPYC 9755).", "single points in HSE06, then DD-PBE0, with the search for lower states, in our DFT code, 12 runs (109 atoms): 17 to 38 s each on one H100.", "the free atom in r²SCAN, in our DFT code (1 atoms): 19 s on 8 vCPUs (AMD EPYC).", "the free atom in r²SCAN+rVV10, in our DFT code (1 atoms): 20 s on 8 vCPUs (AMD EPYC).", "the free atom in PBEsol, in our DFT code (1 atoms): 10 s on 8 vCPUs (AMD EPYC).", "the free atom in HSE06, in our DFT code (1 atoms): 25 s on 8 vCPUs (AMD EPYC).", "the free atom in DD-PBE0, in our DFT code (1 atoms): 38 s on 8 vCPUs (AMD EPYC).", "the guest's own crystal, relaxed in r²SCAN, in our DFT code (1 atoms): 9 s on 8 vCPUs (AMD EPYC).", "the guest's own crystal, relaxed in r²SCAN+rVV10, in our DFT code (1 atoms): 10 s on 8 vCPUs (AMD EPYC).", "the guest's own crystal, relaxed in PBEsol, in our DFT code (1 atoms): 7 s on 8 vCPUs (AMD EPYC)."]}